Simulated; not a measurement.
{"material": "Ta on GaSb(110)", "family": "semiconductors under one contact", "design": {"semiconductor": "GaSb", "face": "(110)", "contact": "Ta"}, "name": "Ta on GaSb(110)", "semiconductor": "GaSb", "semiconductor_face": "(110)", "contact": "Ta", "contact_structure": "bcc", "contact_space_group": "Im-3m", "spin": "none, so any magnetic order is left out", "terminating_element": null, "segregated_element": null, "method": "Periodic cells of alternating semiconductor and contact, each with two interfaces and its own orientation of the contact, which takes the strain. The learned potential PET-MAD chose each cell's endings and arrangement. Our DFT code then relaxed all but the semiconductor's middle in r²SCAN (PAW, 480 eV). A barrier joins r²SCAN's Fermi level to the bulk's HSE06 band edges through the electrostatic potential in that middle, with spin–orbit coupling in the valence edge. It and the interface energy are means of the cell's two interfaces. The interface energy is against the bulk semiconductor and the strained contact, whose strain energy is the learned potential's, at the chemical potentials given, which are in the middle of any range that is left free, and against the pure element for any added atoms. That with no reservoir has each cell at the potentials that favour it least, of those that the two crystals allow. A relaxation has settled once its forces are under 0.12 eV/Å and the next step promises under 0.03 eV, or once they are under 0.35 eV/Å and two steps have gained under 0.03 eV.", "check_against_measurements": {"summary": "The calculated electron barriers were compared with 84 published values, for cleanly laid metals and a few silicides on 16 semiconductors, and their difference between two semiconductors under one contact was 0.42 eV off (root mean square), or 0.38 eV without two partly finished cases. Diamond, SiC, GaN and ZnO were then set aside, as their barriers had been 0.6 to 1.2 eV off in separate checks of changing the contact, and on the other eleven it was 0.30 eV off, against 0.58 eV for predicting none, with barriers that were 0.16 eV too low on average, and nearly 0.4 eV on ZnS, ZnTe and CdTe. The difference between two contacts on one III–V crystal was worse than predicting none, and so was that between two nitrides or other such compounds on Si or Ge. On Ge, counting a later comparison, six of the seven contacts that were calculated under 0.35 eV measure 0.49 to 0.60. The ordered alloys, InAs, GaSb, AlSb, AlP, BP, BAs, BeTe, CdSe, the polar faces of CdS, compound contacts on any of these but Si and Ge, hole barriers, interface energies and the effect of changing the face are unchecked.", "properties": {"electron barrier": {"bar": "missed, with an error in a change of 0.42 eV, against a bar of 0.40 and 1.50 for predicting no change, once two partly finished cases are counted", "least_change_taken_as_resolved": "0.45 eV"}}, "failed": {"a barrier's change between two contacts on one III–V crystal": "an error in a change of 0.22 eV, against a bar of 0.40 and 0.17 for predicting no change", "a barrier's change between two nitrides or other such compounds on Si or Ge": "an error in a change of 0.36 eV, against a bar of 0.40 and 0.26 for predicting no change"}}, "notes": ["every interface is clean and at 0 K; the search lets the outer 3 to 4 Å of each crystal mix, which for a reactive metal can take up most or all of the contact, as that may be only 11 Å thick", "the search is short and can miss the lowest arrangement, and the barriers have no image lowering or band bending", "the k-mesh is shifted to leave out the zone's centre, so states at a band's very edge aren't sampled; a negative barrier means that the Fermi level lies in the band, and its size is rough", "VASP supplied the band edges' small steps from the k-mesh to the true extrema, and the spin–orbit shift"], "caution": "Some of these results are doubtful; see the notes after them.", "electron_barrier_eV": 0.33, "hole_barrier_eV": 0.21, "hse06_band_gap_eV": 0.54, "interface_energy_J_per_m2": 0.88, "interface_energy_with_no_reservoir_J_per_m2": 0.91, "values_are": "means over the cells", "cells_without_a_result": 0, "barrier_standard_error_eV": 0.08, "barrier_standard_error_is": "from these cells' scatter", "chemical_potentials_against_the_elements_eV": {"Ga": -0.23, "Sb": -0.23, "Ta": 0.0}, "cells": [{"contact_face": "(211)", "contact_strains_percent": [2.3, -2.9], "area_angstrom2": 106.4, "formula": "Ga54Sb55Ta78", "electron_barrier_eV": 0.49, "hole_barrier_eV": 0.05, "interface_energy_J_per_m2": 0.89, "rough_electron_barriers_at_the_semiconductors_upper_and_lower_faces_from_the_field_in_its_middle_eV": [0.6, 0.38], "k_mesh": [4, 2, 1], "largest_force_eV_per_angstrom": 0.061, "relaxation_settled": true, "thickest_mixed_layer_angstrom": 0.6, "contact_atoms": 78, "contact_atoms_over_3.6_angstrom_from_the_semiconductors": 44, "structure_from_the_learned_potential": {"lattice_angstrom": [[4.336, 6.132, 0.0], [-13.008, 6.132, 0.0], [3.368, 1.804, 41.557]], "species": ["Ta", "Ta", "Ta", "Ta", "Ta", "Ta", "Ta", "Ta", "Ta", "Ta", "Ta", "Ta", "Ta", "Ta", "Ta", "Ta", "Ta", "Ta", "Ta", "Ta", "Ta", "Ta", "Ta", "Ta", "Ga", "Ga", "Ga", "Sb", "Sb", "Sb", "Sb", "Ga", "Sb", "Ga", "Ga", "Ga", "Sb", "Sb", "Sb", "Sb", "Ga", "Ga", "Ga", "Ga", "Sb", "Sb", "Sb", "Ga", "Ga", "Sb", "Sb", "Ga", "Ga", "Sb", "Sb", "Sb", "Sb", "Sb", "Ga", "Ga", "Ga", "Ga", "Sb", "Sb", "Sb", "Sb", "Ga", "Ga", "Ga", "Ga", "Sb", "Sb", "Sb", "Sb", "Ga", "Ga", "Ga", "Ga", "Sb", "Sb", "Sb", "Sb", "Ga", "Ga", "Ga", "Ga", "Sb", "Sb", "Sb", "Sb", "Ga", "Ga", "Ga", "Ga", "Sb", "Sb", "Sb", "Sb", "Ga", "Ga", "Ga", "Ga", "Sb", "Sb", "Sb", "Ga", "Ga", "Ga", "Sb", "Ga", "Ga", "Ga", "Ga", "Sb", "Ga", "Sb", "Sb", "Sb", "Sb", "Ga", "Sb", "Sb", "Sb", "Ga", "Sb", "Sb", "Sb", "Ga", "Ga", "Ga", "Ga", "Ta", "Ta", "Ta", "Ta", "Ta", "Ta", "Sb", "Ga", "Ta", "Ta", "Ta", "Ta", "Ta", "Ta", "Ta", "Ta", "Ta", "Ta", "Ta", "Ta", "Ta", "Ta", "Ta", "Ta", "Ta", "Ta", "Ta", "Ta", "Ta", "Ta", "Ta", "Ta", "Ta", "Ta", "Ta", "Ta", "Ta", "Ta", "Ta", "Ta", "Ta", "Ta", "Ta", "Ta", "Ta", "Ta", "Ta", "Ta", "Ta", "Ta", "Ta", "Ta", "Ta", "Ta", "Ta", "Ta"], "cartesian_positions_angstrom": [[0.103, 2.92, -17.29], [-2.614, 2.144, -17.299], [-6.389, 5.962, -17.286], [-7.481, 10.614, -17.272], [-10.193, 9.808, -17.269], [-3.695, 6.761, -17.267], [-9.111, 5.234, -17.244], [-0.992, 7.507, -17.267], [-7.837, 8.036, -16.105], [-4.093, 4.188, -16.083], [-1.376, 4.984, -16.044], [-0.24, 0.37, -16.008], [1.363, 5.766, -16.023], [-6.802, 3.403, -16.004], [-5.135, 8.789, -15.978], [-10.515, 7.283, -15.89], [1.082, 3.29, -14.64], [-1.656, 2.441, -14.642], [-8.089, 5.579, -14.572], [-9.218, 10.077, -14.555], [-0.024, 7.81, -14.516], [-6.488, 10.893, -14.485], [-5.391, 6.299, -14.471], [-2.698, 7.007, -14.418], [-7.138, 8.371, -13.697], [-3.342, 4.352, -13.619], [-5.931, 3.818, -13.583], [-12.336, 7.0, -13.394], [2.159, 5.924, -13.318], [-4.338, 9.168, -13.288], [-0.712, 5.006, -13.27], [-9.566, 5.939, -12.219], [-10.201, 8.661, -12.232], [-7.819, 10.67, -12.134], [-2.853, 2.223, -11.964], [-3.992, 6.186, -11.926], [-1.393, 7.965, -11.789], [-6.767, 6.724, -11.718], [-0.085, 4.795, -9.928], [-8.892, 4.529, -9.889], [2.075, 3.306, -9.749], [-2.102, 3.073, -9.733], [-6.522, 8.858, -9.724], [-6.472, 3.364, -9.698], [-4.177, 4.763, -9.663], [-8.546, 10.596, -9.606], [-10.815, 7.732, -7.666], [-8.756, 6.033, -7.655], [-0.013, 6.091, -7.632], [-2.117, 7.762, -7.614], [-2.175, 1.512, -7.603], [-12.951, 6.21, -7.552], [-4.266, 6.23, -7.492], [-6.543, 7.519, -7.49], [-8.672, 4.599, -5.42], [-4.336, 4.599, -5.42], [-8.672, 10.731, -5.42], [0.0, 4.599, -5.42], [-6.504, 9.198, -5.42], [-6.504, 3.066, -5.42], [-10.84, 9.198, -5.42], [-2.168, 3.066, -5.42], [-6.504, 7.665, -3.252], [-2.168, 7.665, -3.252], [-10.84, 7.665, -3.252], [-2.168, 1.533, -3.252], [-8.672, 6.132, -3.252], [-4.336, 6.132, -3.252], [0.0, 0.0, -3.252], [0.0, 6.132, -3.252], [-8.672, 4.599, -1.084], [-4.336, 4.599, -1.084], [-8.672, 10.731, -1.084], [0.0, 4.599, -1.084], [-6.504, 9.198, -1.084], [-6.504, 3.066, -1.084], [-10.84, 9.198, -1.084], [-2.168, 3.066, -1.084], [-6.504, 7.665, 1.084], [-2.168, 7.665, 1.084], [-10.84, 7.665, 1.084], [-2.168, 1.533, 1.084], [-8.672, 6.132, 1.084], [-4.336, 6.132, 1.084], [-13.008, 6.132, 1.084], [0.0, 6.132, 1.084], [-8.672, 4.599, 3.252], [-4.336, 4.599, 3.252], [-8.672, 10.731, 3.252], [0.0, 4.599, 3.252], [-6.504, 9.198, 3.252], [-6.504, 3.066, 3.252], [2.168, 3.066, 3.252], [-2.168, 3.066, 3.252], [-6.504, 7.665, 5.42], [-2.168, 7.665, 5.42], [-10.84, 7.665, 5.42], [-2.168, 1.533, 5.42], [-8.672, 6.132, 5.42], [-4.336, 6.132, 5.42], [-13.008, 6.132, 5.42], [0.0, 6.132, 5.42], [-8.682, 10.654, 7.492], [-8.731, 4.498, 7.519], [-4.249, 4.58, 7.574], [-6.452, 3.1, 7.574], [2.117, 3.078, 7.614], [-2.113, 2.992, 7.656], [-0.025, 4.669, 7.679], [-6.573, 9.056, 7.685], [-6.481, 7.442, 9.526], [4.175, 6.127, 9.544], [-4.298, 6.334, 9.562], [-10.97, 7.603, 9.816], [0.078, 6.325, 9.852], [-2.179, 7.91, 9.839], [-2.092, 1.736, 9.98], [-8.606, 5.844, 10.024], [-8.784, 10.442, 11.513], [-3.464, 9.673, 11.796], [-6.415, 8.688, 11.888], [-3.625, 5.349, 12.025], [0.077, 4.903, 12.218], [1.226, 2.293, 12.294], [-2.393, 2.795, 13.432], [-1.091, 8.216, 13.394], [-9.508, 5.734, 13.445], [-6.469, 6.445, 13.492], [-8.105, 11.954, 13.538], [2.365, 4.22, 13.597], [-3.875, 7.369, 13.705], [-1.662, 5.567, 14.513], [-7.159, 4.052, 14.558], [-5.454, 9.324, 14.602], [1.079, 6.437, 14.639], [-4.407, 4.798, 14.706], [-10.839, 7.858, 14.765], [-8.154, 8.741, 14.988], [-0.603, 1.198, 15.165], [0.704, 3.85, 16.001], [-11.254, 5.339, 16.03], [-5.794, 6.911, 16.091], [-8.532, 6.079, 16.11], [-9.679, 10.834, 16.108], [-4.675, 2.306, 16.111], [-3.046, 7.654, 16.138], [-2.034, 3.198, 16.185], [-0.714, 5.893, 17.322], [-6.169, 4.365, 17.348], [-4.524, 9.71, 17.376], [1.985, 6.718, 17.414], [-3.456, 5.161, 17.418], [-9.921, 8.21, 17.445], [0.447, 1.337, 17.546], [-7.177, 8.993, 17.574], [-4.856, 7.199, 18.785], [-7.57, 6.417, 18.799], [-2.137, 7.969, 18.789], [1.651, 4.15, 18.748], [-10.278, 5.66, 18.784], [-1.047, 3.406, 18.816], [-8.659, 11.051, 18.8], [-3.762, 2.618, 18.798], [-5.238, 4.662, 20.156], [-7.927, 3.896, 20.144], [-2.524, 5.438, 20.152], [-11.705, 7.74, 20.195], [-6.288, 9.264, 20.21], [-1.424, 0.842, 20.153], [-9.003, 8.497, 20.166], [0.194, 6.197, 20.125], [-1.247, 8.26, 21.511], [-3.954, 7.49, 21.512], [-2.875, 2.902, 21.52], [-7.748, 11.324, 21.539], [-6.665, 6.721, 21.541], [2.553, 4.435, 21.514], [-9.367, 5.956, 21.526], [-0.158, 3.673, 21.514], [-1.63, 5.712, 22.851], [-4.335, 4.952, 22.89], [1.083, 6.493, 22.855], [-8.103, 8.789, 22.911], [-7.036, 4.18, 22.878], [-10.813, 8.017, 22.875], [-5.412, 9.54, 22.861], [-0.536, 1.126, 22.857]]}, "structure_relaxed_in_r2scan": {"lattice_angstrom": [[4.336, 6.132, 0.0], [-13.008, 6.132, 0.0], [3.298, 1.763, 41.507]], "species": ["Ta", "Ta", "Ta", "Ta", "Ta", "Ta", "Ta", "Ta", "Ta", "Ta", "Ta", "Ta", "Ta", "Ta", "Ta", "Ta", "Ta", "Ta", "Ta", "Ta", "Ta", "Ta", "Ta", "Ta", "Ga", "Ga", "Ga", "Sb", "Sb", "Sb", "Sb", "Ga", "Sb", "Ga", "Ga", "Ga", "Sb", "Sb", "Sb", "Sb", "Ga", "Ga", "Ga", "Ga", "Sb", "Sb", "Sb", "Ga", "Ga", "Sb", "Sb", "Ga", "Ga", "Sb", "Sb", "Sb", "Sb", "Sb", "Ga", "Ga", "Ga", "Ga", "Sb", "Sb", "Sb", "Sb", "Ga", "Ga", "Ga", "Ga", "Sb", "Sb", "Sb", "Sb", "Ga", "Ga", "Ga", "Ga", "Sb", "Sb", "Sb", "Sb", "Ga", "Ga", "Ga", "Ga", "Sb", "Sb", "Sb", "Sb", "Ga", "Ga", "Ga", "Ga", "Sb", "Sb", "Sb", "Sb", "Ga", "Ga", "Ga", "Ga", "Sb", "Sb", "Sb", "Ga", "Ga", "Ga", "Sb", "Ga", "Ga", "Ga", "Ga", "Sb", "Ga", "Sb", "Sb", "Sb", "Sb", "Ga", "Sb", "Sb", "Sb", "Ga", "Sb", "Sb", "Sb", "Ga", "Ga", "Ga", "Ga", "Ta", "Ta", "Ta", "Ta", "Ta", "Ta", "Sb", "Ga", "Ta", "Ta", "Ta", "Ta", "Ta", "Ta", "Ta", "Ta", "Ta", "Ta", "Ta", "Ta", "Ta", "Ta", "Ta", "Ta", "Ta", "Ta", "Ta", "Ta", "Ta", "Ta", "Ta", "Ta", "Ta", "Ta", "Ta", "Ta", "Ta", "Ta", "Ta", "Ta", "Ta", "Ta", "Ta", "Ta", "Ta", "Ta", "Ta", "Ta", "Ta", "Ta", "Ta", "Ta", "Ta", "Ta", "Ta", "Ta"], "cartesian_positions_angstrom": [[0.108, 2.911, -17.282], [-2.614, 2.143, -17.286], [-6.378, 5.973, -17.292], [-7.477, 10.616, -17.279], [-10.182, 9.802, -17.285], [-3.696, 6.754, -17.266], [-9.111, 5.234, -17.254], [-0.996, 7.506, -17.237], [-7.838, 8.023, -16.081], [-4.099, 4.179, -16.027], [-1.367, 4.963, -16.013], [-0.243, 0.346, -15.974], [1.361, 5.735, -16.013], [-6.797, 3.409, -15.952], [-5.134, 8.795, -16.0], [-10.525, 7.281, -15.88], [1.087, 3.286, -14.623], [-1.645, 2.423, -14.64], [-8.09, 5.615, -14.565], [-9.214, 10.025, -14.566], [-0.008, 7.791, -14.491], [-6.512, 10.905, -14.485], [-5.386, 6.305, -14.486], [-2.689, 7.006, -14.429], [-7.085, 8.38, -13.656], [-3.299, 4.338, -13.555], [-5.884, 3.85, -13.503], [-12.327, 7.016, -13.321], [2.208, 5.92, -13.297], [-4.314, 9.163, -13.328], [-0.675, 4.978, -13.234], [-9.588, 5.888, -12.196], [-10.166, 8.623, -12.199], [-7.797, 10.641, -12.139], [-2.926, 2.219, -11.981], [-4.02, 6.172, -11.932], [-1.392, 7.907, -11.787], [-6.76, 6.716, -11.693], [-0.121, 4.806, -9.909], [-8.911, 4.505, -9.885], [2.05, 3.328, -9.773], [-2.118, 3.04, -9.774], [-6.573, 8.864, -9.672], [-6.476, 3.371, -9.709], [-4.179, 4.755, -9.656], [-8.579, 10.639, -9.631], [-10.825, 7.755, -7.672], [-8.787, 6.029, -7.65], [-0.03, 6.104, -7.608], [-2.126, 7.777, -7.618], [-2.184, 1.51, -7.613], [-12.949, 6.22, -7.536], [-4.264, 6.226, -7.492], [-6.557, 7.497, -7.474], [-8.672, 4.599, -5.42], [-4.336, 4.599, -5.42], [-8.672, 10.731, -5.42], [0.0, 4.599, -5.42], [-6.504, 9.198, -5.42], [-6.504, 3.066, -5.42], [-10.84, 9.198, -5.42], [-2.168, 3.066, -5.42], [-6.504, 7.665, -3.252], [-2.168, 7.665, -3.252], [-10.84, 7.665, -3.252], [-2.168, 1.533, -3.252], [-8.672, 6.132, -3.252], [-4.336, 6.132, -3.252], [0.0, 0.0, -3.252], [0.0, 6.132, -3.252], [-8.672, 4.599, -1.084], [-4.336, 4.599, -1.084], [-8.672, 10.731, -1.084], [0.0, 4.599, -1.084], [-6.504, 9.198, -1.084], [-6.504, 3.066, -1.084], [-10.84, 9.198, -1.084], [-2.168, 3.066, -1.084], [-6.504, 7.665, 1.084], [-2.168, 7.665, 1.084], [-10.84, 7.665, 1.084], [-2.168, 1.533, 1.084], [-8.672, 6.132, 1.084], [-4.336, 6.132, 1.084], [-13.008, 6.132, 1.084], [0.0, 6.132, 1.084], [-8.672, 4.599, 3.252], [-4.336, 4.599, 3.252], [-8.672, 10.731, 3.252], [0.0, 4.599, 3.252], [-6.504, 9.198, 3.252], [-6.504, 3.066, 3.252], [2.168, 3.066, 3.252], [-2.168, 3.066, 3.252], [-6.504, 7.665, 5.42], [-2.168, 7.665, 5.42], [-10.84, 7.665, 5.42], [-2.168, 1.533, 5.42], [-8.672, 6.132, 5.42], [-4.336, 6.132, 5.42], [-13.008, 6.132, 5.42], [0.0, 6.132, 5.42], [-8.673, 10.658, 7.493], [-8.737, 4.506, 7.512], [-4.239, 4.579, 7.558], [-6.452, 3.128, 7.545], [2.112, 3.112, 7.582], [-2.113, 2.981, 7.646], [-0.042, 4.685, 7.688], [-6.568, 9.045, 7.697], [-6.483, 7.442, 9.566], [4.179, 6.135, 9.542], [-4.307, 6.323, 9.56], [-10.964, 7.61, 9.765], [0.065, 6.339, 9.868], [-2.188, 7.919, 9.808], [-2.099, 1.738, 9.976], [-8.618, 5.853, 10.016], [-8.79, 10.469, 11.533], [-3.157, 9.759, 11.792], [-6.398, 8.748, 11.934], [-3.523, 5.372, 12.059], [0.03, 4.863, 12.21], [1.362, 2.262, 12.248], [-2.415, 2.778, 13.507], [-1.101, 8.2, 13.444], [-9.506, 5.749, 13.417], [-6.451, 6.413, 13.388], [-8.08, 12.014, 13.511], [2.351, 4.23, 13.562], [-3.937, 7.398, 13.66], [-1.655, 5.561, 14.557], [-7.14, 4.097, 14.551], [-5.425, 9.377, 14.617], [1.078, 6.385, 14.669], [-4.416, 4.806, 14.72], [-10.85, 7.873, 14.764], [-8.147, 8.756, 14.949], [-0.592, 1.153, 15.185], [0.72, 3.835, 16.041], [-11.255, 5.351, 16.01], [-5.792, 6.926, 16.045], [-8.519, 6.103, 16.095], [-9.688, 10.813, 16.122], [-4.653, 2.31, 16.133], [-3.023, 7.658, 16.105], [-1.999, 3.166, 16.248], [-0.706, 5.882, 17.365], [-6.144, 4.376, 17.362], [-4.477, 9.713, 17.37], [2.003, 6.702, 17.455], [-3.443, 5.163, 17.432], [-9.902, 8.216, 17.453], [0.454, 1.319, 17.583], [-7.152, 8.981, 17.552], [-4.86, 7.194, 18.763], [-7.566, 6.404, 18.79], [-2.145, 7.942, 18.778], [1.651, 4.143, 18.755], [-10.273, 5.656, 18.755], [-1.061, 3.382, 18.846], [-8.655, 11.024, 18.826], [-3.778, 2.601, 18.798], [-5.255, 4.648, 20.133], [-7.941, 3.882, 20.11], [-2.546, 5.416, 20.139], [-11.716, 7.727, 20.196], [-6.301, 9.25, 20.188], [-1.436, 0.818, 20.165], [-9.008, 8.484, 20.155], [0.168, 6.182, 20.138], [-1.276, 8.24, 21.501], [-3.977, 7.465, 21.488], [-2.915, 2.879, 21.507], [-7.766, 11.304, 21.536], [-6.678, 6.705, 21.523], [2.528, 4.41, 21.487], [-9.383, 5.94, 21.482], [-0.187, 3.653, 21.521], [-1.668, 5.686, 22.836], [-4.369, 4.924, 22.869], [1.039, 6.452, 22.838], [-8.137, 8.769, 22.874], [-7.056, 4.169, 22.824], [-10.857, 7.998, 22.84], [-5.44, 9.515, 22.818], [-0.578, 1.093, 22.842]]}}, {"contact_face": "(110)", "contact_strains_percent": [4.0, -5.4], "area_angstrom2": 106.4, "formula": "Ga53Sb55Ta84", "electron_barrier_eV": 0.28, "hole_barrier_eV": 0.26, "interface_energy_J_per_m2": 0.9, "rough_electron_barriers_at_the_semiconductors_upper_and_lower_faces_from_the_field_in_its_middle_eV": [0.43, 0.14], "k_mesh": [4, 4, 1], "largest_force_eV_per_angstrom": 0.07, "relaxation_settled": true, "thickest_mixed_layer_angstrom": 0.0, "contact_atoms": 84, "contact_atoms_over_3.6_angstrom_from_the_semiconductors": 56, "structure_from_the_learned_potential": {"lattice_angstrom": [[8.672, 6.132, 0.0], [-8.672, 6.132, 0.0], [0.876, 3.707, 42.843]], "species": ["Ta", "Ta", "Ta", "Ta", "Ta", "Ta", "Ta", "Ta", "Ta", "Ta", "Ta", "Ta", "Ta", "Ta", "Ta", "Ta", "Ta", "Ta", "Ta", "Ta", "Ta", "Ta", "Ta", "Ta", "Ta", "Ta", "Ta", "Ta", "Sb", "Ga", "Ga", "Ga", "Sb", "Ga", "Sb", "Sb", "Sb", "Sb", "Sb", "Ga", "Sb", "Sb", "Ga", "Ga", "Sb", "Ga", "Ga", "Sb", "Sb", "Ga", "Sb", "Ga", "Sb", "Ga", "Sb", "Sb", "Sb", "Sb", "Ga", "Ga", "Ga", "Ga", "Sb", "Sb", "Sb", "Sb", "Ga", "Ga", "Ga", "Ga", "Sb", "Sb", "Sb", "Sb", "Ga", "Ga", "Ga", "Ga", "Sb", "Sb", "Sb", "Sb", "Ga", "Ga", "Ga", "Ga", "Sb", "Sb", "Sb", "Sb", "Ga", "Ga", "Ga", "Ga", "Sb", "Sb", "Sb", "Sb", "Ga", "Ga", "Ga", "Ga", "Ga", "Sb", "Sb", "Sb", "Ga", "Ga", "Sb", "Ga", "Ga", "Sb", "Ga", "Sb", "Ga", "Ga", "Sb", "Sb", "Ga", "Ga", "Ga", "Sb", "Sb", "Sb", "Sb", "Sb", "Sb", "Sb", "Ga", "Sb", "Ga", "Ga", "Ga", "Ga", "Sb", "Ga", "Ta", "Ta", "Ta", "Ta", "Ta", "Ta", "Ta", "Ta", "Ta", "Ta", "Ta", "Ta", "Ta", "Ta", "Ta", "Ta", "Ta", "Ta", "Ta", "Ta", "Ta", "Ta", "Ta", "Ta", "Ta", "Ta", "Ta", "Ta", "Ta", "Ta", "Ta", "Ta", "Ta", "Ta", "Ta", "Ta", "Ta", "Ta", "Ta", "Ta", "Ta", "Ta", "Ta", "Ta", "Ta", "Ta", "Ta", "Ta", "Ta", "Ta", "Ta", "Ta", "Ta", "Ta", "Ta", "Ta"], "cartesian_positions_angstrom": [[5.407, 5.233, -16.814], [2.298, 5.676, -16.811], [-0.854, 6.115, -16.814], [0.454, 3.499, -16.797], [4.165, 7.858, -16.792], [-3.886, 6.535, -16.78], [-0.156, 10.917, -16.773], [1.031, 8.307, -16.778], [-2.681, 3.899, -16.768], [-1.374, 1.294, -16.77], [-7.002, 6.998, -16.757], [3.559, 3.032, -16.764], [-5.751, 4.352, -16.756], [-2.059, 8.747, -16.743], [0.675, 5.946, -14.578], [-5.417, 6.752, -14.504], [6.956, 4.987, -14.507], [3.878, 5.471, -14.484], [2.605, 8.052, -14.481], [5.754, 7.611, -14.47], [-1.098, 3.712, -14.467], [2.01, 3.315, -14.453], [-4.212, 4.088, -14.413], [1.388, 10.725, -14.368], [-0.568, 8.528, -14.38], [-2.394, 6.289, -14.321], [-3.64, 8.976, -14.316], [0.198, 1.093, -14.296], [2.14, 5.44, -12.314], [5.529, 5.18, -12.282], [-0.789, 5.392, -12.251], [-4.271, 5.936, -12.217], [1.17, 8.872, -12.206], [-0.4, 11.527, -12.2], [4.225, 7.774, -12.135], [-1.387, 2.181, -12.12], [2.14, 1.552, -12.101], [-2.156, 7.939, -11.96], [-4.332, 4.626, -9.868], [2.194, 3.08, -9.848], [4.479, 4.516, -9.825], [-0.024, 4.647, -9.735], [2.068, 9.345, -9.704], [-2.132, 3.099, -9.675], [-0.088, 10.86, -9.612], [-2.087, 9.131, -9.545], [4.338, 6.072, -7.649], [2.202, 7.673, -7.639], [2.186, 1.57, -7.626], [-4.37, 6.089, -7.618], [6.446, 7.664, -7.574], [0.05, 6.149, -7.562], [-2.163, 7.554, -7.496], [-0.018, 0.124, -7.485], [-4.336, 4.599, -5.42], [0.0, 10.731, -5.42], [0.0, 4.599, -5.42], [4.336, 4.599, -5.42], [-2.168, 9.198, -5.42], [2.168, 3.066, -5.42], [2.168, 9.198, -5.42], [-2.168, 3.066, -5.42], [-2.168, 7.665, -3.252], [2.168, 1.533, -3.252], [2.168, 7.665, -3.252], [-2.168, 1.533, -3.252], [0.0, 0.0, -3.252], [4.336, 6.132, -3.252], [-4.336, 6.132, -3.252], [0.0, 6.132, -3.252], [0.0, 10.731, -1.084], [4.336, 4.599, -1.084], [-4.336, 4.599, -1.084], [0.0, 4.599, -1.084], [2.168, 3.066, -1.084], [-2.168, 3.066, -1.084], [-2.168, 9.198, -1.084], [2.168, 9.198, -1.084], [2.168, 1.533, 1.084], [-2.168, 1.533, 1.084], [-2.168, 7.665, 1.084], [2.168, 7.665, 1.084], [4.336, 6.132, 1.084], [0.0, 6.132, 1.084], [-8.672, 6.132, 1.084], [-4.336, 6.132, 1.084], [4.336, 4.599, 3.252], [0.0, 4.599, 3.252], [0.0, 10.731, 3.252], [-4.336, 4.599, 3.252], [-2.168, 3.066, 3.252], [2.168, 9.198, 3.252], [2.168, 3.066, 3.252], [-2.168, 9.198, 3.252], [-2.168, 1.533, 5.42], [2.168, 7.665, 5.42], [2.168, 1.533, 5.42], [-2.168, 7.665, 5.42], [0.0, 6.132, 5.42], [-4.336, 6.132, 5.42], [4.336, 6.132, 5.42], [0.0, 0.0, 5.42], [2.206, 3.108, 7.559], [-0.036, 10.732, 7.578], [-4.311, 4.558, 7.579], [-0.024, 4.554, 7.586], [2.145, 9.207, 7.593], [-2.181, 9.174, 7.604], [4.365, 4.644, 7.615], [-2.177, 2.967, 7.65], [-0.171, 0.224, 9.553], [-6.486, 7.551, 9.609], [4.456, 6.337, 9.694], [2.117, 7.614, 9.735], [-4.279, 6.064, 9.769], [-0.022, 6.038, 9.791], [-2.133, 7.633, 9.818], [-2.178, 1.835, 10.012], [2.199, 3.02, 11.636], [2.015, 9.36, 11.685], [-2.08, 9.487, 11.707], [4.293, 4.586, 11.722], [0.032, 11.049, 11.739], [-4.439, 4.538, 12.037], [0.154, 4.582, 12.09], [6.211, 6.842, 14.155], [1.742, 8.415, 14.176], [2.207, 2.1, 14.221], [-1.016, 3.464, 14.258], [-2.124, 6.2, 14.278], [0.318, 11.932, 14.294], [1.31, 5.632, 14.307], [-3.858, 3.159, 14.32], [4.007, 4.913, 14.317], [-1.791, 9.177, 14.344], [-5.155, 5.689, 14.343], [0.127, 9.823, 16.402], [4.348, 6.799, 16.447], [-4.754, 8.052, 16.46], [2.524, 4.483, 16.462], [3.156, 9.444, 16.473], [-6.734, 5.947, 16.493], [0.613, 2.369, 16.504], [-0.531, 5.027, 16.534], [-2.38, 2.796, 16.536], [5.627, 4.189, 16.549], [-3.6, 5.436, 16.588], [7.512, 6.296, 16.613], [1.296, 7.156, 16.612], [-1.73, 7.652, 16.717], [2.253, 2.155, 18.824], [1.628, 9.604, 18.847], [-1.451, 10.047, 18.861], [-3.959, 3.045, 18.86], [4.09, 4.349, 18.863], [5.927, 6.546, 18.858], [-5.191, 5.67, 18.871], [1.019, 4.774, 18.88], [2.891, 6.978, 18.881], [-8.261, 6.105, 18.886], [-0.854, 2.58, 18.896], [-2.073, 5.232, 18.908], [-3.359, 7.866, 18.92], [-0.197, 7.407, 18.963], [1.336, 7.188, 21.286], [-0.534, 4.998, 21.286], [-2.397, 2.812, 21.272], [4.421, 6.757, 21.269], [-1.786, 7.634, 21.297], [-3.642, 5.443, 21.281], [3.175, 9.388, 21.261], [5.651, 4.127, 21.272], [-4.892, 8.069, 21.276], [-6.736, 5.877, 21.268], [0.081, 9.822, 21.262], [2.564, 4.561, 21.273], [0.706, 2.37, 21.269], [7.51, 6.315, 21.267], [-0.232, 7.407, 23.675], [-2.081, 5.215, 23.669], [-3.943, 3.03, 23.652], [2.877, 6.973, 23.672], [-3.338, 7.84, 23.68], [-5.196, 5.655, 23.664], [1.623, 9.6, 23.65], [4.103, 4.341, 23.67], [2.244, 2.147, 23.684], [-8.292, 6.091, 23.67], [-1.48, 10.035, 23.662], [1.019, 4.783, 23.677], [-0.838, 2.592, 23.665], [5.971, 6.534, 23.674]]}, "structure_relaxed_in_r2scan": {"lattice_angstrom": [[8.672, 6.132, 0.0], [-8.672, 6.132, 0.0], [0.88, 3.713, 42.831]], "species": ["Ta", "Ta", "Ta", "Ta", "Ta", "Ta", "Ta", "Ta", "Ta", "Ta", "Ta", "Ta", "Ta", "Ta", "Ta", "Ta", "Ta", "Ta", "Ta", "Ta", "Ta", "Ta", "Ta", "Ta", "Ta", "Ta", "Ta", "Ta", "Sb", "Ga", "Ga", "Ga", "Sb", "Ga", "Sb", "Sb", "Sb", "Sb", "Sb", "Ga", "Sb", "Sb", "Ga", "Ga", "Sb", "Ga", "Ga", "Sb", "Sb", "Ga", "Sb", "Ga", "Sb", "Ga", "Sb", "Sb", "Sb", "Sb", "Ga", "Ga", "Ga", "Ga", "Sb", "Sb", "Sb", "Sb", "Ga", "Ga", "Ga", "Ga", "Sb", "Sb", "Sb", "Sb", "Ga", "Ga", "Ga", "Ga", "Sb", "Sb", "Sb", "Sb", "Ga", "Ga", "Ga", "Ga", "Sb", "Sb", "Sb", "Sb", "Ga", "Ga", "Ga", "Ga", "Sb", "Sb", "Sb", "Sb", "Ga", "Ga", "Ga", "Ga", "Ga", "Sb", "Sb", "Sb", "Ga", "Ga", "Sb", "Ga", "Ga", "Sb", "Ga", "Sb", "Ga", "Ga", "Sb", "Sb", "Ga", "Ga", "Ga", "Sb", "Sb", "Sb", "Sb", "Sb", "Sb", "Sb", "Ga", "Sb", "Ga", "Ga", "Ga", "Ga", "Sb", "Ga", "Ta", "Ta", "Ta", "Ta", "Ta", "Ta", "Ta", "Ta", "Ta", "Ta", "Ta", "Ta", "Ta", "Ta", "Ta", "Ta", "Ta", "Ta", "Ta", "Ta", "Ta", "Ta", "Ta", "Ta", "Ta", "Ta", "Ta", "Ta", "Ta", "Ta", "Ta", "Ta", "Ta", "Ta", "Ta", "Ta", "Ta", "Ta", "Ta", "Ta", "Ta", "Ta", "Ta", "Ta", "Ta", "Ta", "Ta", "Ta", "Ta", "Ta", "Ta", "Ta", "Ta", "Ta", "Ta", "Ta"], "cartesian_positions_angstrom": [[5.4, 5.243, -16.845], [2.275, 5.705, -16.827], [-0.856, 6.139, -16.804], [0.453, 3.517, -16.808], [4.177, 7.858, -16.816], [-3.899, 6.545, -16.789], [-0.149, 10.909, -16.795], [1.028, 8.318, -16.799], [-2.653, 3.907, -16.786], [-1.36, 1.282, -16.792], [-6.998, 6.987, -16.79], [3.526, 3.051, -16.76], [-5.742, 4.346, -16.771], [-2.08, 8.767, -16.753], [0.643, 6.006, -14.528], [-5.471, 6.698, -14.494], [6.954, 4.986, -14.52], [3.927, 5.508, -14.502], [2.63, 8.057, -14.482], [5.833, 7.609, -14.481], [-1.066, 3.741, -14.431], [1.983, 3.369, -14.416], [-4.193, 4.079, -14.427], [1.385, 10.676, -14.37], [-0.617, 8.546, -14.365], [-2.424, 6.312, -14.333], [-3.688, 8.969, -14.276], [0.238, 1.066, -14.3], [2.189, 5.516, -12.294], [5.541, 4.962, -12.272], [-0.872, 5.305, -12.215], [-4.29, 5.852, -12.207], [1.128, 8.71, -12.205], [-0.442, 11.572, -12.211], [4.307, 7.696, -12.156], [-1.293, 2.198, -12.091], [2.341, 1.73, -12.106], [-2.225, 7.925, -11.954], [-4.339, 4.584, -9.872], [2.185, 3.135, -9.789], [4.48, 4.524, -9.798], [-0.033, 4.688, -9.713], [2.045, 9.349, -9.725], [-2.119, 3.098, -9.638], [-0.093, 10.873, -9.659], [-2.085, 9.145, -9.508], [4.324, 6.089, -7.636], [2.197, 7.696, -7.638], [2.179, 1.561, -7.617], [-4.374, 6.08, -7.629], [6.447, 7.652, -7.552], [0.062, 6.166, -7.536], [-2.164, 7.544, -7.484], [-0.022, 0.105, -7.503], [-4.336, 4.599, -5.42], [0.0, 10.731, -5.42], [0.0, 4.599, -5.42], [4.336, 4.599, -5.42], [-2.168, 9.198, -5.42], [2.168, 3.066, -5.42], [2.168, 9.198, -5.42], [-2.168, 3.066, -5.42], [-2.168, 7.665, -3.252], [2.168, 1.533, -3.252], [2.168, 7.665, -3.252], [-2.168, 1.533, -3.252], [0.0, 0.0, -3.252], [4.336, 6.132, -3.252], [-4.336, 6.132, -3.252], [0.0, 6.132, -3.252], [0.0, 10.731, -1.084], [4.336, 4.599, -1.084], [-4.336, 4.599, -1.084], [0.0, 4.599, -1.084], [2.168, 3.066, -1.084], [-2.168, 3.066, -1.084], [-2.168, 9.198, -1.084], [2.168, 9.198, -1.084], [2.168, 1.533, 1.084], [-2.168, 1.533, 1.084], [-2.168, 7.665, 1.084], [2.168, 7.665, 1.084], [4.336, 6.132, 1.084], [0.0, 6.132, 1.084], [-8.672, 6.132, 1.084], [-4.336, 6.132, 1.084], [4.336, 4.599, 3.252], [0.0, 4.599, 3.252], [0.0, 10.731, 3.252], [-4.336, 4.599, 3.252], [-2.168, 3.066, 3.252], [2.168, 9.198, 3.252], [2.168, 3.066, 3.252], [-2.168, 9.198, 3.252], [-2.168, 1.533, 5.42], [2.168, 7.665, 5.42], [2.168, 1.533, 5.42], [-2.168, 7.665, 5.42], [0.0, 6.132, 5.42], [-4.336, 6.132, 5.42], [4.336, 6.132, 5.42], [0.0, 0.0, 5.42], [2.217, 3.118, 7.56], [-0.034, 10.735, 7.572], [-4.31, 4.56, 7.572], [-0.024, 4.549, 7.583], [2.142, 9.213, 7.59], [-2.178, 9.181, 7.6], [4.371, 4.652, 7.622], [-2.182, 2.974, 7.642], [-0.162, 0.247, 9.535], [-6.471, 7.545, 9.592], [4.463, 6.333, 9.719], [2.124, 7.598, 9.711], [-4.265, 6.076, 9.756], [-0.019, 6.037, 9.784], [-2.122, 7.634, 9.802], [-2.175, 1.863, 10.022], [2.219, 3.002, 11.62], [2.005, 9.356, 11.634], [-2.074, 9.484, 11.689], [4.3, 4.574, 11.734], [0.028, 11.042, 11.693], [-4.453, 4.538, 11.99], [0.184, 4.561, 12.075], [6.184, 6.899, 14.166], [1.774, 8.458, 14.174], [2.164, 2.112, 14.228], [-0.96, 3.405, 14.269], [-2.134, 6.197, 14.27], [0.331, 11.697, 14.274], [1.274, 5.639, 14.287], [-3.838, 3.227, 14.297], [4.041, 4.82, 14.34], [-1.764, 9.215, 14.346], [-5.157, 5.718, 14.284], [0.141, 9.832, 16.416], [4.34, 6.774, 16.446], [-4.768, 8.082, 16.464], [2.512, 4.494, 16.471], [3.173, 9.46, 16.472], [-6.734, 5.958, 16.454], [0.594, 2.387, 16.511], [-0.528, 5.019, 16.53], [-2.421, 2.802, 16.527], [5.613, 4.196, 16.572], [-3.634, 5.432, 16.576], [7.534, 6.301, 16.573], [1.312, 7.161, 16.58], [-1.718, 7.639, 16.669], [2.253, 2.157, 18.843], [1.63, 9.622, 18.86], [-1.456, 10.073, 18.889], [-3.969, 3.05, 18.888], [4.085, 4.352, 18.893], [5.927, 6.546, 18.877], [-5.196, 5.686, 18.888], [1.015, 4.759, 18.895], [2.866, 6.983, 18.889], [-8.28, 6.118, 18.887], [-0.873, 2.584, 18.907], [-2.082, 5.235, 18.916], [-3.341, 7.872, 18.918], [-0.2, 7.416, 18.959], [1.326, 7.2, 21.271], [-0.54, 5.003, 21.275], [-2.407, 2.816, 21.267], [4.413, 6.768, 21.265], [-1.788, 7.647, 21.289], [-3.639, 5.458, 21.265], [3.176, 9.41, 21.259], [5.64, 4.137, 21.271], [-4.891, 8.073, 21.264], [-6.745, 5.893, 21.263], [0.077, 9.84, 21.255], [2.564, 4.567, 21.275], [0.699, 2.378, 21.253], [7.506, 6.325, 21.263], [-0.229, 7.422, 23.659], [-2.083, 5.226, 23.655], [-3.951, 3.044, 23.642], [2.869, 6.994, 23.667], [-3.339, 7.848, 23.672], [-5.192, 5.667, 23.655], [1.62, 9.626, 23.656], [4.099, 4.351, 23.671], [2.244, 2.158, 23.673], [-8.304, 6.107, 23.663], [-1.486, 10.047, 23.658], [1.016, 4.798, 23.669], [-0.841, 2.599, 23.652], [5.965, 6.544, 23.675]]}}, {"contact_face": "(110)", "contact_strains_percent": [6.6, -0.6], "area_angstrom2": 106.4, "formula": "Ga57Sb59Ta78", "electron_barrier_eV": 0.22, "hole_barrier_eV": 0.31, "interface_energy_J_per_m2": 0.83, "k_mesh": [4, 2, 1], "largest_force_eV_per_angstrom": 0.108, "relaxation_settled": true, "thickest_mixed_layer_angstrom": 0.0, "contact_atoms": 78, "contact_atoms_over_3.6_angstrom_from_the_semiconductors": 52, "structure_from_the_learned_potential": {"lattice_angstrom": [[4.336, 6.132, 0.0], [-13.008, 6.132, 0.0], [-0.772, 3.115, 44.529]], "species": ["Ta", "Ta", "Ta", "Ta", "Ta", "Ta", "Ta", "Ta", "Ta", "Ta", "Ta", "Ta", "Ta", "Ta", "Ta", "Ta", "Ta", "Ta", "Ta", "Ta", "Ta", "Ta", "Ta", "Ta", "Ta", "Ta", "Ga", "Ga", "Sb", "Ga", "Ga", "Sb", "Ga", "Sb", "Sb", "Sb", "Ga", "Sb", "Sb", "Ga", "Ga", "Sb", "Sb", "Ga", "Sb", "Ga", "Sb", "Sb", "Ga", "Ga", "Ga", "Sb", "Sb", "Sb", "Ga", "Ga", "Sb", "Ga", "Ga", "Sb", "Sb", "Sb", "Sb", "Sb", "Ga", "Ga", "Ga", "Ga", "Sb", "Sb", "Sb", "Sb", "Ga", "Ga", "Ga", "Ga", "Sb", "Sb", "Sb", "Sb", "Ga", "Ga", "Ga", "Ga", "Sb", "Sb", "Sb", "Sb", "Ga", "Ga", "Ga", "Ga", "Sb", "Sb", "Sb", "Sb", "Ga", "Ga", "Ga", "Ga", "Sb", "Sb", "Sb", "Sb", "Ga", "Ga", "Ga", "Ga", "Ga", "Ga", "Sb", "Sb", "Ga", "Ga", "Sb", "Sb", "Sb", "Ga", "Ga", "Ga", "Sb", "Sb", "Sb", "Ga", "Ga", "Ga", "Ga", "Sb", "Sb", "Sb", "Sb", "Ga", "Sb", "Sb", "Sb", "Sb", "Sb", "Ga", "Ga", "Ga", "Sb", "Ga", "Ta", "Ta", "Ta", "Ta", "Ta", "Ta", "Ta", "Ta", "Ta", "Ta", "Ta", "Ta", "Ta", "Ta", "Ta", "Ta", "Ta", "Ta", "Ta", "Ta", "Ta", "Ta", "Ta", "Ta", "Ta", "Ta", "Ta", "Ta", "Ta", "Ta", "Ta", "Ta", "Ta", "Ta", "Ta", "Ta", "Ta", "Ta", "Ta", "Ta", "Ta", "Ta", "Ta", "Ta", "Ta", "Ta", "Ta", "Ta", "Ta", "Ta", "Ta", "Ta"], "cartesian_positions_angstrom": [[-1.647, 1.231, -18.926], [-4.071, 3.578, -18.904], [-2.702, 9.188, -18.864], [-0.361, 6.879, -18.879], [-3.379, 6.369, -18.862], [-1.019, 4.075, -18.846], [1.999, 4.545, -18.818], [-6.385, 5.916, -18.812], [-5.709, 8.769, -18.747], [-11.66, 7.846, -18.732], [-9.38, 5.488, -18.71], [-8.68, 8.306, -18.701], [-8.002, 11.129, -18.702], [-2.879, 2.363, -16.803], [-8.14, 4.149, -16.599], [-1.494, 7.935, -16.639], [0.851, 5.758, -16.63], [-5.267, 4.665, -16.614], [3.752, 6.374, -16.572], [-4.453, 7.439, -16.558], [-9.912, 9.607, -16.53], [-2.288, 5.181, -16.571], [-7.458, 7.03, -16.502], [0.119, 3.033, -16.522], [-10.505, 6.682, -16.4], [-6.833, 9.945, -16.382], [-1.502, 2.093, -14.476], [-2.909, 8.795, -14.458], [-4.226, 3.104, -14.461], [-5.72, 8.25, -14.41], [1.418, 2.293, -14.391], [-8.67, 8.359, -14.368], [-3.952, 5.939, -14.352], [-8.318, 11.332, -14.331], [-9.115, 5.16, -14.296], [-0.629, 4.966, -14.316], [-0.098, 6.246, -12.016], [-2.098, 1.403, -11.967], [-2.242, 7.881, -11.946], [-4.2, 6.103, -11.913], [-8.724, 6.283, -11.848], [-6.361, 7.607, -11.856], [-10.997, 7.719, -11.851], [-8.649, 12.133, -11.75], [-0.053, 4.679, -9.829], [-2.123, 3.026, -9.814], [-4.252, 4.586, -9.78], [-8.687, 4.645, -9.748], [-6.48, 3.185, -9.741], [-6.446, 9.162, -9.718], [2.075, 3.129, -9.708], [-8.659, 10.599, -9.663], [-2.163, 1.526, -7.613], [-2.16, 7.706, -7.614], [-4.288, 6.122, -7.6], [-0.014, 6.145, -7.597], [-10.867, 7.669, -7.588], [-8.678, 12.256, -7.576], [-8.68, 6.156, -7.572], [-6.473, 7.631, -7.569], [-8.672, 4.599, -5.42], [-4.336, 4.599, -5.42], [-8.672, 10.731, -5.42], [0.0, 4.599, -5.42], [-6.504, 9.198, -5.42], [-6.504, 3.066, -5.42], [-10.84, 9.198, -5.42], [-2.168, 3.066, -5.42], [-6.504, 7.665, -3.252], [-2.168, 7.665, -3.252], [-10.84, 7.665, -3.252], [-2.168, 1.533, -3.252], [-8.672, 6.132, -3.252], [-4.336, 6.132, -3.252], [0.0, 0.0, -3.252], [0.0, 6.132, -3.252], [-8.672, 4.599, -1.084], [-4.336, 4.599, -1.084], [-8.672, 10.731, -1.084], [0.0, 4.599, -1.084], [-6.504, 9.198, -1.084], [-6.504, 3.066, -1.084], [-10.84, 9.198, -1.084], [-2.168, 3.066, -1.084], [-6.504, 7.665, 1.084], [-2.168, 7.665, 1.084], [-10.84, 7.665, 1.084], [-2.168, 1.533, 1.084], [-8.672, 6.132, 1.084], [-4.336, 6.132, 1.084], [-13.008, 6.132, 1.084], [0.0, 6.132, 1.084], [-8.672, 4.599, 3.252], [-4.336, 4.599, 3.252], [-8.672, 10.731, 3.252], [0.0, 4.599, 3.252], [-6.504, 9.198, 3.252], [-6.504, 3.066, 3.252], [2.168, 3.066, 3.252], [-2.168, 3.066, 3.252], [-6.504, 7.665, 5.42], [-2.168, 7.665, 5.42], [-10.84, 7.665, 5.42], [-2.168, 1.533, 5.42], [-8.672, 6.132, 5.42], [-4.336, 6.132, 5.42], [-13.008, 6.132, 5.42], [0.0, 6.132, 5.42], [-6.51, 3.106, 7.57], [-6.525, 9.201, 7.57], [-4.296, 4.573, 7.582], [-8.708, 4.606, 7.591], [2.146, 3.067, 7.595], [-2.129, 3.039, 7.6], [-0.002, 4.622, 7.608], [-8.686, 10.724, 7.613], [-6.505, 7.532, 9.642], [-4.281, 6.144, 9.708], [-8.773, 6.188, 9.721], [-0.013, 6.236, 9.723], [-2.17, 7.739, 9.761], [-2.107, 1.477, 9.77], [-10.925, 7.71, 9.814], [-8.631, 12.162, 9.857], [-2.162, 3.224, 11.718], [-6.372, 8.963, 11.801], [-6.52, 3.247, 11.842], [-8.772, 4.606, 11.841], [-4.31, 4.71, 11.928], [-8.588, 10.447, 11.957], [-0.097, 4.834, 11.951], [2.001, 3.122, 12.003], [-11.684, 7.801, 14.222], [-5.623, 7.928, 14.312], [-8.692, 7.725, 14.346], [-1.903, 2.696, 14.333], [-2.256, 8.626, 14.365], [-9.274, 4.909, 14.451], [-8.012, 11.153, 14.456], [-0.869, 5.747, 14.469], [2.16, 5.787, 14.479], [-3.848, 5.389, 14.495], [-7.091, 9.213, 16.466], [-10.752, 5.926, 16.479], [-4.063, 9.538, 16.486], [-2.482, 4.294, 16.537], [-0.172, 1.994, 16.568], [-7.7, 6.244, 16.536], [1.114, 7.569, 16.586], [-5.426, 3.875, 16.58], [-1.795, 7.088, 16.586], [-10.136, 8.725, 16.602], [0.536, 4.759, 16.653], [-4.79, 6.685, 16.639], [3.576, 5.322, 16.795], [-9.591, 4.63, 18.754], [-8.931, 7.436, 18.774], [-1.313, 3.14, 18.832], [-5.963, 7.934, 18.779], [-2.966, 8.365, 18.793], [-11.934, 6.956, 18.82], [-6.616, 5.07, 18.799], [-4.314, 2.661, 18.832], [-0.638, 5.961, 18.86], [-3.619, 5.491, 18.846], [1.714, 3.65, 18.88], [-8.228, 10.238, 18.866], [2.346, 6.479, 18.891], [3.563, 5.279, 21.171], [-0.104, 1.964, 21.143], [1.212, 7.622, 21.147], [0.556, 4.79, 21.168], [-2.447, 4.318, 21.13], [-5.463, 3.872, 21.102], [-4.132, 9.556, 21.09], [-1.802, 7.164, 21.121], [-4.807, 6.72, 21.103], [-7.807, 6.255, 21.094], [-10.79, 5.77, 21.118], [-7.119, 9.078, 21.117], [-10.119, 8.588, 21.139], [2.4, 6.437, 23.466], [-1.248, 3.128, 23.427], [-4.285, 2.683, 23.395], [-0.601, 5.976, 23.429], [-3.624, 5.524, 23.354], [-6.646, 5.049, 23.362], [-5.318, 10.728, 23.412], [-2.966, 8.352, 23.38], [-5.988, 7.888, 23.387], [-8.992, 7.42, 23.43], [-11.962, 6.935, 23.474], [-8.304, 10.247, 23.46], [1.725, 3.621, 23.478]]}, "structure_relaxed_in_r2scan": {"lattice_angstrom": [[4.336, 6.132, 0.0], [-13.008, 6.132, 0.0], [-0.75, 3.133, 44.421]], "species": ["Ta", "Ta", "Ta", "Ta", "Ta", "Ta", "Ta", "Ta", "Ta", "Ta", "Ta", "Ta", "Ta", "Ta", "Ta", "Ta", "Ta", "Ta", "Ta", "Ta", "Ta", "Ta", "Ta", "Ta", "Ta", "Ta", "Ga", "Ga", "Sb", "Ga", "Ga", "Sb", "Ga", "Sb", "Sb", "Sb", "Ga", "Sb", "Sb", "Ga", "Ga", "Sb", "Sb", "Ga", "Sb", "Ga", "Sb", "Sb", "Ga", "Ga", "Ga", "Sb", "Sb", "Sb", "Ga", "Ga", "Sb", "Ga", "Ga", "Sb", "Sb", "Sb", "Sb", "Sb", "Ga", "Ga", "Ga", "Ga", "Sb", "Sb", "Sb", "Sb", "Ga", "Ga", "Ga", "Ga", "Sb", "Sb", "Sb", "Sb", "Ga", "Ga", "Ga", "Ga", "Sb", "Sb", "Sb", "Sb", "Ga", "Ga", "Ga", "Ga", "Sb", "Sb", "Sb", "Sb", "Ga", "Ga", "Ga", "Ga", "Sb", "Sb", "Sb", "Sb", "Ga", "Ga", "Ga", "Ga", "Ga", "Ga", "Sb", "Sb", "Ga", "Ga", "Sb", "Sb", "Sb", "Ga", "Ga", "Ga", "Sb", "Sb", "Sb", "Ga", "Ga", "Ga", "Ga", "Sb", "Sb", "Sb", "Sb", "Ga", "Sb", "Sb", "Sb", "Sb", "Sb", "Ga", "Ga", "Ga", "Sb", "Ga", "Ta", "Ta", "Ta", "Ta", "Ta", "Ta", "Ta", "Ta", "Ta", "Ta", "Ta", "Ta", "Ta", "Ta", "Ta", "Ta", "Ta", "Ta", "Ta", "Ta", "Ta", "Ta", "Ta", "Ta", "Ta", "Ta", "Ta", "Ta", "Ta", "Ta", "Ta", "Ta", "Ta", "Ta", "Ta", "Ta", "Ta", "Ta", "Ta", "Ta", "Ta", "Ta", "Ta", "Ta", "Ta", "Ta", "Ta", "Ta", "Ta", "Ta", "Ta", "Ta"], "cartesian_positions_angstrom": [[-1.618, 1.231, -18.911], [-4.077, 3.58, -18.912], [-2.724, 9.19, -18.872], [-0.358, 6.874, -18.88], [-3.406, 6.373, -18.869], [-1.017, 4.064, -18.85], [2.027, 4.545, -18.797], [-6.417, 5.923, -18.784], [-5.729, 8.784, -18.706], [-11.646, 7.837, -18.701], [-9.39, 5.501, -18.687], [-8.687, 8.311, -18.666], [-7.982, 11.125, -18.67], [-2.853, 2.335, -16.803], [-8.098, 4.126, -16.634], [-1.514, 7.959, -16.641], [0.847, 5.771, -16.592], [-5.236, 4.666, -16.61], [3.727, 6.411, -16.556], [-4.478, 7.4, -16.524], [-9.96, 9.662, -16.509], [-2.304, 5.199, -16.593], [-7.447, 7.022, -16.487], [0.105, 3.063, -16.508], [-10.527, 6.682, -16.41], [-6.812, 9.947, -16.398], [-1.493, 2.158, -14.446], [-2.982, 8.613, -14.443], [-4.262, 3.03, -14.473], [-5.727, 8.322, -14.383], [1.37, 2.206, -14.393], [-8.686, 8.404, -14.377], [-4.052, 5.814, -14.333], [-8.238, 11.356, -14.338], [-9.054, 5.199, -14.33], [-0.693, 5.027, -14.32], [-0.096, 6.278, -11.994], [-2.069, 1.394, -11.967], [-2.265, 7.857, -11.917], [-4.218, 6.072, -11.908], [-8.721, 6.288, -11.842], [-6.369, 7.62, -11.859], [-10.99, 7.714, -11.844], [-8.622, 12.122, -11.729], [-0.056, 4.681, -9.816], [-2.12, 3.01, -9.814], [-4.255, 4.574, -9.763], [-8.69, 4.637, -9.742], [-6.486, 3.178, -9.729], [-6.44, 9.147, -9.708], [2.073, 3.13, -9.708], [-8.654, 10.582, -9.651], [-2.157, 1.528, -7.607], [-2.164, 7.704, -7.605], [-4.284, 6.108, -7.601], [-0.017, 6.149, -7.597], [-10.868, 7.67, -7.585], [-8.68, 12.247, -7.583], [-8.683, 6.153, -7.578], [-6.466, 7.624, -7.562], [-8.672, 4.599, -5.42], [-4.336, 4.599, -5.42], [-8.672, 10.731, -5.42], [0.0, 4.599, -5.42], [-6.504, 9.198, -5.42], [-6.504, 3.066, -5.42], [-10.84, 9.198, -5.42], [-2.168, 3.066, -5.42], [-6.504, 7.665, -3.252], [-2.168, 7.665, -3.252], [-10.84, 7.665, -3.252], [-2.168, 1.533, -3.252], [-8.672, 6.132, -3.252], [-4.336, 6.132, -3.252], [0.0, 0.0, -3.252], [0.0, 6.132, -3.252], [-8.672, 4.599, -1.084], [-4.336, 4.599, -1.084], [-8.672, 10.731, -1.084], [0.0, 4.599, -1.084], [-6.504, 9.198, -1.084], [-6.504, 3.066, -1.084], [-10.84, 9.198, -1.084], [-2.168, 3.066, -1.084], [-6.504, 7.665, 1.084], [-2.168, 7.665, 1.084], [-10.84, 7.665, 1.084], [-2.168, 1.533, 1.084], [-8.672, 6.132, 1.084], [-4.336, 6.132, 1.084], [-13.008, 6.132, 1.084], [0.0, 6.132, 1.084], [-8.672, 4.599, 3.252], [-4.336, 4.599, 3.252], [-8.672, 10.731, 3.252], [0.0, 4.599, 3.252], [-6.504, 9.198, 3.252], [-6.504, 3.066, 3.252], [2.168, 3.066, 3.252], [-2.168, 3.066, 3.252], [-6.504, 7.665, 5.42], [-2.168, 7.665, 5.42], [-10.84, 7.665, 5.42], [-2.168, 1.533, 5.42], [-8.672, 6.132, 5.42], [-4.336, 6.132, 5.42], [-13.008, 6.132, 5.42], [0.0, 6.132, 5.42], [-6.526, 3.109, 7.567], [-6.525, 9.189, 7.58], [-4.298, 4.561, 7.57], [-8.716, 4.618, 7.597], [2.144, 3.058, 7.605], [-2.13, 3.026, 7.6], [-0.005, 4.614, 7.596], [-8.683, 10.72, 7.609], [-6.506, 7.526, 9.652], [-4.286, 6.13, 9.685], [-8.779, 6.182, 9.748], [-0.035, 6.216, 9.709], [-2.19, 7.726, 9.729], [-2.117, 1.447, 9.747], [-10.93, 7.719, 9.825], [-8.629, 12.151, 9.852], [-2.176, 3.171, 11.706], [-6.379, 8.975, 11.8], [-6.549, 3.205, 11.83], [-8.776, 4.612, 11.876], [-4.344, 4.644, 11.867], [-8.59, 10.462, 11.972], [-0.177, 4.85, 11.95], [1.953, 3.176, 12.013], [-11.711, 7.855, 14.262], [-5.561, 7.952, 14.32], [-8.684, 7.729, 14.379], [-1.882, 2.618, 14.346], [-2.094, 8.606, 14.392], [-9.254, 4.887, 14.482], [-7.94, 11.182, 14.432], [-1.123, 5.658, 14.445], [2.123, 5.736, 14.503], [-4.094, 5.118, 14.474], [-7.102, 9.226, 16.494], [-10.752, 5.931, 16.496], [-4.025, 9.515, 16.49], [-2.481, 4.305, 16.55], [-0.156, 2.063, 16.643], [-7.656, 6.207, 16.529], [1.152, 7.61, 16.635], [-5.432, 3.903, 16.612], [-1.752, 7.071, 16.673], [-10.127, 8.764, 16.609], [0.502, 4.83, 16.671], [-4.755, 6.665, 16.628], [3.622, 5.344, 16.788], [-9.569, 4.623, 18.739], [-8.902, 7.446, 18.754], [-1.311, 3.154, 18.88], [-5.941, 7.922, 18.778], [-2.97, 8.369, 18.806], [-11.902, 6.962, 18.838], [-6.617, 5.078, 18.813], [-4.313, 2.68, 18.858], [-0.628, 5.978, 18.914], [-3.625, 5.524, 18.851], [1.745, 3.662, 18.895], [-8.205, 10.248, 18.852], [2.372, 6.5, 18.92], [3.598, 5.293, 21.139], [-0.067, 1.985, 21.126], [1.228, 7.638, 21.128], [0.568, 4.805, 21.156], [-2.451, 4.33, 21.11], [-5.472, 3.883, 21.097], [-4.146, 9.565, 21.042], [-1.805, 7.179, 21.113], [-4.817, 6.722, 21.07], [-7.804, 6.27, 21.05], [-10.745, 5.783, 21.081], [-7.095, 9.095, 21.078], [-10.072, 8.6, 21.096], [2.451, 6.456, 23.425], [-1.196, 3.139, 23.376], [-4.244, 2.697, 23.335], [-0.547, 5.998, 23.39], [-3.609, 5.54, 23.305], [-6.675, 5.06, 23.318], [-5.351, 10.743, 23.356], [-2.959, 8.378, 23.317], [-6.012, 7.906, 23.316], [-9.003, 7.447, 23.363], [-11.935, 6.949, 23.413], [-8.293, 10.271, 23.41], [1.775, 3.632, 23.422]]}}], "notes_on_the_results": {"notes": ["at electron barriers under 0.20 eV the Fermi level is inside r²SCAN's own conduction band, whose electrons may hold the barrier up", "the calculated gap is 0.2 to 0.4 eV narrower than the measured one"]}, "run_times": ["structure search with the learned potential PET-MAD, 3 runs (187 to 194 atoms): 726 to 858 s each on 16 vCPUs (AMD EPYC).", "r²SCAN relaxation in our DFT code, 3 runs (187 to 194 atoms): 394 to 645 s each on 60 vCPUs (AMD EPYC).", "r²SCAN single point in our DFT code (187 atoms): 574 s on 60 vCPUs (AMD EPYC).", "r²SCAN single point in our DFT code, 2 runs (192 to 194 atoms): 201 to 656 s each on 60 vCPUs (AMD EPYC)."]}